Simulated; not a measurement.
{"formula": "BaC2", "space_group": "I4/mmm", "property": "relaxed structure and ground state", "method": {"name": "AM05", "program": "VASP 6.6.1", "in_general": "The crystal is relaxed with density functional theory in VASP, a plane-wave PAW code, using AM05, a GGA functional, with spin. DFT starts from a learned potential's guess (PET-MAD or PET-OMat) where that lies near the starting structure, and from the starting structure too where the guess goes far. A few collinear magnetic orders are tried wherever a moment survives, and the relaxation keeps the starting symmetry unless such an order lowers it. All this is at 0 K, for perfectly ordered crystals, without zero-point energy, spin–orbit coupling, a Hubbard U or long-range dispersion forces. VASP gives the energies, forces and stresses, and our own optimiser moves the atoms and the cell, with the stress corrected for the finite cutoff."}, "structure": {"cell": {"a": 4.345, "c": 7.197}, "sites": [["Ba", "2a", 0, 0, 0], ["C", "4e", 0, 0, 0.4123]], "relaxed_in": "AM05", "starting_structure": "a calculated one from the Materials Project", "before_relaxation": {"space_group": "I4/mmm", "cell": {"a": 4.407, "c": 7.269}, "sites": [["Ba", "2a", 0, 0, 0], ["C", "4e", 0, 0, 0.413]]}}, "values": {"volume_Å3_per_atom": 22.65, "density_g_per_cm3": 3.94, "band_gap_eV": 1.5, "least_direct_gap_eV": 2.23, "magnetic_order": "none"}, "notes_on_the_results": {"notes": ["Relaxed BaC₂: space group I4/mmm, 3 atoms in the primitive cell, 22.65 Å³ per atom, 3.94 g/cm³", "Neighbours: Ba has 10 C (2 at 2.97 and 8 at 3.14 Å). C has 1 C at 1.26 Å and 5 Ba (1 at 2.97 and 4 at 3.14 Å).", "Elemental C couldn't be calculated in AM05, so there is no formation energy.", "Magnetism: no moments survive from a start with parallel spins.", "Band gap (AM05): 1.50 eV, indirect, from a point near k = (0.36, 0, 0.57) to the zone-boundary point k = (0.5, 0.5, 0). The least direct gap is 2.23 eV, at a point near k = (0.5, 0.5, 0.17). Here k is in the reciprocal axes of the conventional cell."]}, "run_times": {"this_calculation": ["VASP, AM05 single point, 2 runs (3 atoms): 13 s (7×7×7 k-mesh) and 14 s (75 k-points, spin-polarised, light settings) on 16 vCPUs.", "The learned potential PET-OMat, finite-difference Hessian to precondition DFT's relaxation (3 atoms): 9 s on 4 vCPUs (Intel Xeon).", "VASP, AM05 relaxation (3 atoms, 75 k-points, 4 steps): 37 s on 16 vCPUs (AMD EPYC).", "VASP, AM05 single point with band energies (3 atoms, 128 k-points, bands at 136 k-points): 23 s on 16 vCPUs (Intel Xeon).", "Together these used 24 vCPU-minutes."]}}